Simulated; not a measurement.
{"molecule": "ZrH3", "what": "How zirconium trihydride ionises, takes up an electron and breaks into ions, in the gas", "formula": "H3Zr", "about": "Each species is calculated as one molecule in vacuum, in its lowest form found. Molecules are chosen to fill series, and some have never been made.", "series": ["The ions of MH3, in the gas", "The ions of ZrH2X, in the gas", "The ions of ZrX3, in the gas", "The ions of ZrHₙ, in the gas", "The ions of ZrH₃₋ₙFₙ, in the gas", "The ions of ZrH₃₋ₙClₙ, in the gas", "Ions by the loss of H from MH3, in the gas", "Ions by the loss of H from ZrH2X, in the gas", "Ions by the loss of X from ZrH2X, in the gas", "Ions by the loss of X from ZrX3, in the gas", "Ions by the loss of H from ZrHₙ, in the gas", "Ions by the loss of H from ZrH₃₋ₙFₙ, in the gas", "Ions by the loss of H from ZrH₃₋ₙClₙ, in the gas"], "method": {"program": "PySCF 2.15.1, with density fitting. Our own code converges most of its orbitals, by direct minimisation, moves the atoms, and does some of its sums in a faster order.", "structures": "Relaxed in ωB97X-D3(BJ) and def2-TZVP (def2-SVP on C and H past 12 atoms), with core potentials beyond Kr, and with diffuse s and p functions for an anion. Differences of its forces gave the harmonic vibrations. Hirshfeld's charges and spins rest on spherical, spin-restricted Hartree–Fock atoms in their ground configurations, with fractional fillings.", "search": "A neutral's shapes, conformers and spins were searched with the learned potential OrbMol-v2, and then with DFT. Each ion was relaxed in its likely spins, first in def2-SVP, from the neutral's structure, from forms that the potential proposed and, with up to 8 atoms, from stretched and bent ones. It's the lowest form that any start reached, even if its bonds changed. Other isomers weren't searched for, and may lie lower.", "energies": "Differences of single points on those structures, with all electrons and scalar relativity (X2C), in x2c-TZVPPall with diffuse s, p and d functions (on H, x2c-TZVPall with a diffuse s). Each electronic state is the lowest found in ωB97X-D3(BJ), and the other methods start from it. Open shells are unrestricted, and so is a singlet where that was found to lower it. The main method is ωB97M-V, whose VV10 term is added after convergence, and B2GP-PLYP is a double hybrid. Each species has the spin that is lowest in ωB97M-V, unless all three other functionals put another lower. PBE0, and r²SCAN more so, tend to spread a hole or an extra electron too widely, which makes such ions too stable. An anion counts only if it holds its electron, in ωB97M-V and at its own structure, since the energy of one that doesn't depends on the basis.", "CCSD(T)": "On BHandHLYP's determinant of the same state, in x2c-QZVPPall with diffuse s to f functions (on H, x2c-TZVPPall with diffuse s and p). The empty orbitals are cut to the natural ones with fillings over about 10⁻⁴, and MP2 adds the rest. The valence is correlated, with the outer core of groups 1 to 12 and the filled d shell of groups 13 and 14. It isn't extrapolated to a complete basis.", "shared_terms": "Every method's value includes the same spin–orbit shift, from two-component X2C with Boettger's screening, in a split-valence basis, with 30% exact and 70% non-collinear Slater exchange, whose spin part is scaled where a transition metal's spin would otherwise change. In tests that scaling itself lowered a state by up to 0.14 eV (2% of an ionisation energy), and which states had it isn't recorded. The shift can also miss much of a degenerate level's lowering, which matters most in small radicals of heavy metals. Adiabatic values and thresholds are for 0 K, with the same unscaled zero-point energies. Vertical ones have none. An affinity is positive where the anion lies below the neutral.", "neutrals_whose_search_was_refined_in_PBE0-D3(BJ)_in_dft": ["ZrH3", "ZrH2"]}, "checks_against_measurements": ["On 24 measured vertical ionisation energies of transition metals' compounds (d⁰ and d¹⁰ halides and oxides, metallocenes and two carbonyls), ωB97M-V is off by a mean of 0.22 eV (2.3%), which passes the limit of 5% that was set beforehand, as do its trends. It had no case like this one, so this counts as unchecked.", "On 23 measured adiabatic ionisation energies of transition metals' compounds (small oxides, carbonyls, Cp compounds and three monofluorides), ωB97M-V is off by a mean of 0.22 eV (2.9%), which passes the limit of 5% that was set beforehand, as do its trends. It had no case like this one, so this counts as unchecked.", "On 36 measured adiabatic electron affinities of transition metals' compounds (mostly oxides and carbonyls, with only two halides), ωB97M-V is off by a mean of 0.20 eV (9.8%), which passes the limit of 12% that was set beforehand, as do its trends. Its mean signed error is -5.6%, and its largest is 0.82 eV. Its differences between related molecules are 32% off, and 71 of the 72 that are clearly not zero have the right sign. The other methods' mean errors are PBE0-D3(BJ) 9.5% on 36, r²SCAN-D4 10.7% on 36, B2GP-PLYP-D3(BJ) 18.5% on 36, CCSD(T) 4.9% on 30.", "On 14 measured vertical detachment energies (two thirds of them of metal halides' closed-shell anions), ωB97M-V is off by a mean of 0.13 eV (2.7%), but that is too few to judge. It gave no value for 1 more. Its mean signed error is -2.0%, and its largest is 0.22 eV. Its differences between related molecules are 17% off, and 5 of the 5 that are clearly not zero have the right sign. The other methods' mean errors are PBE0-D3(BJ) 11.1% on 14, r²SCAN-D4 15.0% on 14, B2GP-PLYP-D3(BJ) 5.4% on 14, CCSD(T) 1.2% on 14.", "On 16 measured thresholds of dissociative ionisation (of halomethanes, three hydrides and three carbonyls), ωB97M-V is off by a mean of 0.25 eV (2.1%), which passes the limit of 3% that was set beforehand, as do its trends. It had no case like this one, so this counts as unchecked.", "Vertical affinities and the other thresholds have no check of their own."], "check_of_the_search": "120 of these molecules, of up to 25 atoms, were drawn at random and calculated again from other starts, with twice the search. Of 63 main-group ones, 59 kept their ionisation energies and adiabatic affinity within 0.05 eV (about 0.5% of an ionisation energy), and in 1 a value changed by over 0.2 eV or only one search found the ion. Of 57 with a transition metal, 54 kept their ionisation energies and adiabatic affinity within 0.05 eV (about 0.5% of an ionisation energy), and in none a value changed by over 0.2 eV or only one search found the ion.", "check_in_a_second_code": "Psi4 1.11 repeated ωB97M-V's single points for 56 small molecules drawn at random, from its own first guess and with no search for the electronic state. Of 99 adiabatic ionisation energies and affinities, 88 agree within 0.02 eV (about 0.2% of an ionisation energy, or 1% of an affinity), and 9 differ by over 0.1 eV. In 8 of those Psi4's total energies are the higher, as they would be if it stopped in a higher state. The median difference is 0.3 meV. ", "doubts": ["Some of these results are doubtful; see the notes after them."], "ionisation": {"vertical_ionisation_energy": {"eV": {"ωB97M-V": 7.65, "PBE0-D3(BJ)": 7.68, "r²SCAN-D4": 7.7, "B2GP-PLYP-D3(BJ)": 7.7, "CCSD(T)": 7.66}, "agreement": "They agree on its sign, and span 0.05 eV (1% of ωB97M-V's).", "of_which_eV": {"spin–orbit": 0.0}}, "adiabatic_ionisation_energy": {"eV": {"ωB97M-V": 7.41, "PBE0-D3(BJ)": 7.46, "r²SCAN-D4": 7.51, "B2GP-PLYP-D3(BJ)": 7.44, "CCSD(T)": 7.42}, "agreement": "They agree on its sign, and span 0.10 eV (1% of ωB97M-V's).", "of_which_eV": {"zero-point": 0.04, "spin–orbit": 0.0}}, "the_ion's_relaxation_from_the_neutral's_structure_in_ωB97M-V_eV": -0.28, "the_orbital_that_is_emptied_in_ωB97M-V": {"percent_on": {"Zr 4d": 70, "Zr 5s": 24, "beyond the free atoms' filled and partly filled shells": 5}, "rms_radius_Å": 1.5, "without_that_electron_it_is_a": "singlet"}}, "attachment": {"vertical_electron_affinity": {"eV": {"ωB97M-V": 0.51, "PBE0-D3(BJ)": 0.61, "r²SCAN-D4": 0.65, "B2GP-PLYP-D3(BJ)": 0.44, "CCSD(T)": 0.51}, "agreement": "They agree on its sign, and span 0.21 eV (41% of ωB97M-V's).", "of_which_eV": {"spin–orbit": 0.0}}, "adiabatic_electron_affinity": {"eV": {"ωB97M-V": 0.72, "PBE0-D3(BJ)": 0.78, "r²SCAN-D4": 0.82, "B2GP-PLYP-D3(BJ)": 0.63, "CCSD(T)": 0.71}, "agreement": "They agree on its sign, and span 0.19 eV (26% of ωB97M-V's).", "of_which_eV": {"zero-point": 0.09, "spin–orbit": 0.0}}, "anion's_vertical_detachment_energy": {"eV": {"ωB97M-V": 0.83, "PBE0-D3(BJ)": 0.89, "r²SCAN-D4": 0.93, "B2GP-PLYP-D3(BJ)": 0.74, "CCSD(T)": 0.81}, "agreement": "They agree on its sign, and span 0.19 eV (23% of ωB97M-V's).", "of_which_eV": {"spin–orbit": 0.0}}, "the_ion's_relaxation_from_the_neutral's_structure_in_ωB97M-V_eV": -0.12, "the_extra_electron's_orbital_in_the_relaxed_anion_in_ωB97M-V": {"percent_on": {"Zr 4d": 98}, "rms_radius_Å": 1.5, "without_that_electron_it_is_a": "doublet"}}, "breaking": {"a_threshold_is": "The least energy that an electron has to bring, for two parts at rest in their lowest forms. An ion can appear later than that, since no barrier or rate of breaking is calculated, and attachment happens only at the molecule's resonances, which aren't calculated either. A negative threshold means that the step gives out energy. To break a bond into neutrals or an ion pair, an electron usually has to excite the molecule first, which can take several eV more than the energy given. Only the breaks that are listed were calculated, and another, such as one within a ligand or the loss of H2 or HX, may need less.", "breaks": [{"parts": [{"species": "ZrH2", "name": "zirconium dihydride", "spins": {"ZrH2": "triplet", "ZrH2⁺": "doublet", "ZrH2⁻": "doublet"}, "in_ωB97M-V_eV": {"adiabatic ionisation energy": 6.87, "adiabatic electron affinity": 0.7}}, {"species": "H", "name": "hydrogen atom", "spins": {"H": "doublet", "H⁺": "singlet", "H⁻": "singlet"}, "in_ωB97M-V_eV": {"adiabatic ionisation energy": 13.45, "adiabatic electron affinity": 0.76}}], "thresholds": [{"bond dissociation energy at 0 K": "ZrH3 → ZrH2 + H", "eV": {"ωB97M-V": 3.12, "PBE0-D3(BJ)": 2.94, "r²SCAN-D4": 2.97, "B2GP-PLYP-D3(BJ)": 3.05, "CCSD(T)": 3.15}, "agreement": "They agree on its sign, and span 0.21 eV (7% of ωB97M-V's).", "of_which_eV": {"zero-point": -0.16, "spin–orbit": 0.0}}, {"dissociative ionisation": "e⁻ + ZrH3 → ZrH2⁺ + H + 2 e⁻", "eV": {"ωB97M-V": 9.99, "PBE0-D3(BJ)": 9.98, "r²SCAN-D4": 10.12, "B2GP-PLYP-D3(BJ)": 10.01, "CCSD(T)": 10.12}, "agreement": "They agree on its sign, and span 0.14 eV (1% of ωB97M-V's).", "of_which_eV": {"zero-point": -0.13, "spin–orbit": 0.0}, "dissociation_energy_of_ZrH3⁺_into_these_in_ωB97M-V_eV": 2.58}, {"dissociative ionisation": "e⁻ + ZrH3 → ZrH2 + H⁺ + 2 e⁻", "eV": {"ωB97M-V": 16.57, "PBE0-D3(BJ)": 16.58, "r²SCAN-D4": 16.58, "B2GP-PLYP-D3(BJ)": 16.62, "CCSD(T)": 16.75}, "agreement": "They agree on its sign, and span 0.18 eV (1% of ωB97M-V's).", "of_which_eV": {"zero-point": -0.16, "spin–orbit": 0.0}, "dissociation_energy_of_ZrH3⁺_into_these_in_ωB97M-V_eV": 9.17}, {"dissociative attachment": "e⁻ + ZrH3 → ZrH2⁻ + H", "eV": {"ωB97M-V": 2.42, "PBE0-D3(BJ)": 2.33, "r²SCAN-D4": 2.34, "B2GP-PLYP-D3(BJ)": 2.47, "CCSD(T)": 2.29}, "agreement": "They agree on its sign, and span 0.18 eV (7% of ωB97M-V's).", "of_which_eV": {"zero-point": -0.2, "spin–orbit": -0.03}, "dissociation_energy_of_ZrH3⁻_into_these_in_ωB97M-V_eV": 3.14}, {"dissociative attachment": "e⁻ + ZrH3 → ZrH2 + H⁻", "eV": {"ωB97M-V": 2.36, "PBE0-D3(BJ)": 2.36, "r²SCAN-D4": 2.29, "B2GP-PLYP-D3(BJ)": 2.54, "CCSD(T)": 2.43}, "agreement": "They agree on its sign, and span 0.25 eV (11% of ωB97M-V's).", "of_which_eV": {"zero-point": -0.16, "spin–orbit": 0.0}, "dissociation_energy_of_ZrH3⁻_into_these_in_ωB97M-V_eV": 3.08}, {"ion pair": "e⁻ + ZrH3 → ZrH2⁺ + H⁻ + e⁻", "eV": {"ωB97M-V": 9.23, "PBE0-D3(BJ)": 9.39, "r²SCAN-D4": 9.44, "B2GP-PLYP-D3(BJ)": 9.5, "CCSD(T)": 9.4}, "agreement": "They agree on its sign, and span 0.27 eV (3% of ωB97M-V's).", "of_which_eV": {"zero-point": -0.13, "spin–orbit": 0.0}}]}], "notes": ["In ωB97M-V the lowest dissociative ionisation here is e⁻ + ZrH3 → ZrH2⁺ + H + 2 e⁻, at 9.99 eV. It's the lowest in the other methods too.", "In ωB97M-V the lowest dissociative attachment here is e⁻ + ZrH3 → ZrH2 + H⁻, at 2.36 eV. Another is lower in PBE0-D3(BJ), B2GP-PLYP-D3(BJ) and CCSD(T)."]}, "structures": [{"species": "ZrH3", "spin": "doublet", "⟨S²⟩_in_ωB97M-V": 0.75, "in_ωB97X-D3(BJ)": {"parts": [{"part": "Zr", "count": 1, "Hirshfeld_charge_e": 0.6, "Hirshfeld_spin": 0.99}, {"part": "H", "count": 3, "distances_Å": {"Zr–H": 1.867}, "Hirshfeld_charge_e": -0.2, "Hirshfeld_spin": 0.0}], "angles_degrees": {"H–Zr–H": [118]}, "zero_point_energy_eV": 0.4, "harmonic_wavenumbers_cm⁻¹": "202 655 656 1634 1635 1675", "atoms_Å": "Zr 0.000 0.000 0.000; H 0.493 0.819 -1.604; H 1.351 -0.462 1.204; H -1.589 -0.980 0.040"}}, {"species": "ZrH3⁺", "spin": "singlet", "spins_relaxed": ["singlet", "triplet"], "starts_relaxed": {"by the learned potential": 22, "by DFT": 8}, "in_ωB97X-D3(BJ)": {"parts": [{"part": "Zr", "count": 1, "Hirshfeld_charge_e": 1.29}, {"part": "H", "count": 3, "distances_Å": {"Zr–H": 1.785}, "Hirshfeld_charge_e": -0.1}], "angles_degrees": {"H–Zr–H": [107]}, "zero_point_energy_eV": 0.442, "harmonic_wavenumbers_cm⁻¹": "421 540 540 1863 1863 1899", "atoms_Å": "Zr 0.000 0.000 0.000; H 0.109 1.466 -1.013; H 0.950 0.324 1.476; H -1.705 -0.146 0.509"}}, {"species": "ZrH3⁻", "spin": "triplet", "⟨S²⟩_in_ωB97M-V": 2.0, "spins_relaxed": ["singlet", "triplet"], "electronic_energies_of_other_low_spins_over_this_one_eV": {"singlet": {"ωB97M-V": 0.09, "PBE0-D3(BJ)": 0.11, "r²SCAN-D4": 0.04, "B2GP-PLYP-D3(BJ)": 0.04, "note": "This is a mixture of spins (⟨S²⟩ is 0.64 in ωB97M-V), so the pure singlet's gap may differ much."}}, "starts_relaxed": {"by the learned potential": 36, "by DFT": 14}, "in_ωB97X-D3(BJ)": {"parts": [{"part": "Zr", "count": 1, "Hirshfeld_charge_e": -0.15, "Hirshfeld_spin": 1.92}, {"part": "H", "count": 1, "distances_Å": {"Zr–H": 1.977}, "Hirshfeld_charge_e": -0.28, "Hirshfeld_spin": 0.01}, {"part": "H", "count": 2, "distances_Å": {"Zr–H": 1.96}, "Hirshfeld_charge_e": -0.28, "Hirshfeld_spin": 0.03}], "angles_degrees": {"H–Zr–H": [107, 121, 122]}, "zero_point_energy_eV": 0.313, "harmonic_wavenumbers_cm⁻¹": "194 332 464 1313 1327 1422", "atoms_Å": "Zr 0.000 0.000 0.000; H 0.551 0.801 -1.721; H 1.310 -0.657 1.301; H -1.567 -1.170 0.123"}}], "notes_on_the_results": {"doubts": ["The singlet of ZrH3⁻ lies too close to its triplet to be sure of its spin.", "In the reference determinant of B2GP-PLYP-D3(BJ), ZrH2⁻ is a mixture of spins (⟨S²⟩ is 1.32, against 0.75 for a pure doublet), which makes B2GP-PLYP-D3(BJ) less sure."]}, "run_times": ["ωB97X-D3(BJ) relaxations of a neutral species, with its vibrations, and its single points in four functionals and with spin–orbit coupling, and its ions at that structure, its Hartree–Fock orbitals and its dipole in small fields, in PySCF, 3 runs (1 to 4 atoms): 6 to 191 s each on 4 vCPUs (AMD EPYC, Intel Xeon).", "CCSD(T) in a quadruple-zeta basis, in PySCF, 9 runs (1 to 4 atoms): 4 to 58 s each on 4 vCPUs (AMD EPYC, Intel Xeon).", "search over the ions' shapes, conformers and spins, with the learned potential OrbMol-v2, 2 runs (3 to 4 atoms): 16 to 20 s each on 4 vCPUs (AMD EPYC).", "ωB97X-D3(BJ) relaxations of a cation, with its vibrations, and its single points in four functionals and with spin–orbit coupling, in PySCF, 3 runs (1 to 4 atoms): 4 to 71 s each on 4 vCPUs (AMD EPYC, Intel Xeon).", "ωB97X-D3(BJ) relaxations of an anion, with its vibrations, and its single points in four functionals and with spin–orbit coupling, in PySCF, 3 runs (1 to 4 atoms): 4 to 220 s each on 4 vCPUs (AMD EPYC, Intel Xeon)."]}